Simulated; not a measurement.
{"formula": "Fe3RuIr12", "space_group": "P4/mmm", "property": "electric field gradients and quadrupole couplings", "method": {"name": "r²SCAN", "program": "dft", "known_error": "In our tests on 74 crystals, none a known magnet or with a U, 83 quadrupole couplings lay typically 10% from the measured ones, but small ones can be far off, and in four salts with nearly degenerate d orbitals Fe's Mössbauer splittings were mostly 1.6 to 3 times too large."}, "notes": ["Spin–orbit coupling is left out, which can move the gradients at and beside Ir. In our tests it moved some heavy elements' by next to nothing, and Bi's in Bi₂Se₃ by over half.", "The gradients are those of the magnetic state, whose order, uneven filling of the orbitals or slight distortion can give a site a gradient or an asymmetry that the structure's symmetry forbids. An NQR line leaves out the hyperfine field of that order, which would split it.", "The remaining notes are on the crystal's structure and ground state.", "r²SCAN puts the magnetic metals Cr, Fe and Co too low in energy beside many of their compounds, so one that has been made can seem unstable, most of all where that element is among its competing phases.", "r²SCAN can give a metal moments that are too large, or that the real one lacks, and can choose the wrong order."], "caution": "Some of these results are doubtful; see the notes after them.", "structure": {"cell": {"a": 3.808, "c": 15.291}, "sites": [["Fe", "1a", 0, 0, 0], ["Fe", "2g", 0, 0, 0.2466], ["Ru", "1b", 0, 0, 0.5], ["Ir", "1c", 0.5, 0.5, 0], ["Ir", "1d", 0.5, 0.5, 0.5], ["Ir", "2h", 0.5, 0.5, 0.25], ["Ir", "4i", 0, 0.5, 0.1249], ["Ir", "4i", 0, 0.5, 0.3757]], "relaxed_in": "r²SCAN", "starting_structure": "a calculated one from the Alexandria database"}, "values": {"sites": null}, "ground_state": {"method": "r²SCAN", "program": "dft", "energy_above_hull_meV_per_atom": 13, "magnetic_order": "antiferromagnetic"}, "notes_on_the_results": {"notes": ["The gradients are for atoms at rest. Vzz is the tensor's principal value of largest size, in 10²¹ V/m², and η its asymmetry. C_Q is the size of eQVzz/h, for ¹⁹¹Ir, which has spin 3/2 and Q = +816 mb (Stone, IAEA, INDC(NDS)-0833, 2021). A site's number counts its element's sites in the structure's order. None is given as a value, since a gradient at Ir didn't settle.", "At Ir1, Vzz = −7.05 along c and η = 0.10, so ¹⁹¹Ir has C_Q = 139 MHz and its NQR line at 69.6 MHz. A coarser mesh of k-points changes it by 5%.", "The gradient at Ir2 didn't settle, since its Vzz of about −1.47 changes by 0.48 on a coarser mesh of k-points.", "At Ir3, Vzz = −6.59 along c and η = 0.01, so ¹⁹¹Ir has C_Q = 130 MHz and its NQR line at 65.0 MHz.", "At Ir4, Vzz = −6.81 to −5.06 at right angles to c and η = 0.01 to 0.05, so ¹⁹¹Ir has C_Q = 100 to 134 MHz and its NQR line at 49.9 to 67.2 MHz. A coarser mesh of k-points changes it by 6%.", "At Ir5, Vzz = −4.61 to −4.15 at right angles to c and η = 0.09 to 0.15, so ¹⁹¹Ir has C_Q = 81.8 to 90.9 MHz and its NQR line at 41.1 to 45.5 MHz. A coarser mesh of k-points changes it by 9%.", "By Löwdin's projections, Ir1's d orbitals hold 7.96 electrons, and dxy + dx²−y² − (dxz + dyz)/2 − dz² is +0.09, with z along the axis of Vzz; Ir3's d orbitals hold 7.95 electrons, and dxy + dx²−y² − (dxz + dyz)/2 − dz² is +0.10, with z along the axis of Vzz; Ir4's d orbitals hold 7.96 electrons, and dxy + dx²−y² − (dxz + dyz)/2 − dz² is +0.10, with z along the axis of Vzz. These counts move charge from anions to cations, so they compare only between sites with like neighbours, and to about 0.03 electron. A positive imbalance makes Vzz more positive, but uneven p orbitals, which aren't counted, often outweigh it.", "Vzz at other sites: Fe1 −0.60 (with η = 0.97, so of unsure sign), Fe2 −0.51 (with η = 0.97, so of unsure sign), Ru −0.98.", "At another element's site that isn't called unsure, a coarser mesh of k-points may change the gradient by up to a quarter, or by 0.04 × 10²¹ V/m² where it is small.", "The remaining notes are on the crystal's structure and ground state.", "In its magnetic order, a distortion strains the crystal by up to 0.2%, which is averaged out in the structure that is given."]}, "run_times": {"this_property": ["r²SCAN single point with electric field gradients (32 atoms, 224 k-points, spin-polarised, 800 eV cutoff): 8.1 min on 32 vCPUs (Intel Xeon).", "r²SCAN single point with electric field gradients (32 atoms, 112 k-points, spin-polarised, 800 eV cutoff): 10 min on 16 vCPUs (Intel Xeon).", "r²SCAN single point (32 atoms, 352 k-points, spin-polarised): 5.8 min on 16 vCPUs (Intel Xeon).", "Together these used 8.6 vCPU-hours."]}}